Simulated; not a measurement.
{"formula": "Cu2ZnGeSe2S2", "space_group": "Fmm2", "property": "elastic stiffness", "method": {"name": "r²SCAN, from the stresses under strains of about 1% with the atoms relaxed, at 0 K", "program": "dft", "known_error": "In our tests of r²SCAN on semiconductors and insulators without moments, the bulk modulus was typically 6% from the measured one (167 crystals), and the shear modulus 4%, mostly too high (57)."}, "notes": ["The constants are the independent ones, in Voigt's notation, with x along a and y in the plane of a and b.", "The first three moduli are a polycrystal's, as Hill's means of Reuss's and Voigt's bounds, and they give the sound speeds and the Debye temperature. The hydrostatic bulk modulus is a single crystal's, in the limit of zero pressure. The minimum conductivity is Cahill's estimate of what vibrations alone would carry in the same solid fully disordered, at high temperature, and isn't the crystal's.", "An elastically stable crystal can still have unstable vibrations.", "The remaining notes are on the crystal's structure and ground state.", "r²SCAN puts Cu's and Ag's filled d levels too high, so such a compound's gap is typically 0.6 to 1.1 eV too narrow, and can close."], "structure": {"cell": {"a": 7.619, "b": 7.723, "c": 10.919}, "sites": [["Cu", "8b", 0.25, 0.25, 0], ["Zn", "4a", 0, 0, 0.2289], ["Ge", "4a", 0, 0, 0.7338], ["Se", "8c", 0, 0.2466, 0.8647], ["S", "8d", 0.2404, 0, 0.6087]], "relaxed_in": "r²SCAN", "starting_structure": "a calculated one from the Materials Project"}, "values": {"bulk_modulus_GPa": 75.0, "shear_modulus_GPa": 33.3, "young_modulus_GPa": 86.9, "poisson_ratio": 0.31, "elastically_stable": true, "elastic_constants_GPa": {"C11": 123, "C12": 35.3, "C13": 60.9, "C22": 136, "C23": 60.5, "C33": 103, "C44": 43.8, "C55": 46.3, "C66": 20.1}, "density_g_per_cm3": 5.04, "hydrostatic_bulk_modulus_GPa": 74.9, "bulk_modulus_bounds_GPa": [74.9, 75.0], "shear_modulus_bounds_GPa": [30.8, 35.7], "universal_anisotropy_index": 0.8, "bulk_over_shear_modulus": 2.25, "young_moduli_along_x_y_z_GPa": [86.8, 101, 58.3], "linear_compressibilities_along_x_y_z_per_TPa": [4.74, 4.13, 4.47], "longitudinal_sound_speed_km_per_s": 4.87, "transverse_sound_speed_km_per_s": 2.57, "mean_sound_speed_km_per_s": 2.87, "debye_temperature_K": 315, "minimum_lattice_thermal_conductivity_W_per_m_K": 0.75}, "ground_state": {"method": "r²SCAN", "program": "dft", "energy_above_hull_meV_per_atom": 16, "magnetic_order": "none"}, "notes_on_the_results": {"notes": ["The remaining notes are on the crystal's structure and ground state.", "Another structure of this formula, one from the Materials Project in space group Pmn2_1, lies 9 meV per atom below the crystal."]}, "run_times": {"this_property": ["r²SCAN relaxation in a fixed cell for the elastic constants, 6 runs (8 atoms, 13×13×13 k-mesh): from 4.0 min to 4.8 min (both of those: 5 steps) on 16 vCPUs (AMD EPYC), summing to 26 min."]}}